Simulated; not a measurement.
{"formula": "TmAl3(BO3)4", "space_group": "R32", "property": "infrared spectrum", "method": {"name": "r²SCAN, from the harmonic vibrations at Γ and the Born charges", "program": "our DFT code", "known_error": "In our tests of r²SCAN on 200 measured infrared and Raman lines of 41 crystals, half of the frequencies were within 1.6% and nine in ten within 7%, soft ones worst, but no intensity was compared with a measurement; none of those tests used our PAW files with 4f in the core."}, "notes": ["By symmetry, the optical modes are 7A1, seen in Raman spectra alone; 12A2, seen in infrared spectra alone; and 19E, seen in both Raman and infrared spectra.", "Only a few kinds of bond are examined in naming a mode's motion, so it may also stretch others.", "The lines are at their harmonic, transverse frequencies. Stability away from Γ wasn't calculated. Intensities are areas, averaged over directions and for a mole of the formula as it's written. A relative one has the largest as 100, and is null where symmetry forbids the line. Brackets give the direction of the field that is absorbed. Only the main shares of the kinetic energy are given.", "The remaining notes are on the crystal's structure and ground state.", "Tm is calculated as trivalent, with its 4f electrons held in the core, so their moment and levels are left out. Its PAW file is pslibrary's, regenerated with an added f projector that was set by agreement with VASP.", "Tm's empty 4f level may really lie below the conduction band, and narrow the gap.", "The gap in r²SCAN is usually too narrow, unless a real 4f level lies inside it."], "structure": {"cell": {"a": 9.261, "c": 7.19}, "sites": [["Tm", "3a", 0, 0, 0], ["Al", "9d", 0.4445, 0, 0], ["B", "3b", 0, 0, 0.5], ["B", "9e", 0.5562, 0, 0.5], ["O", "9e", 0.1488, 0, 0.5], ["O", "9e", 0.408, 0, 0.5], ["O", "18f", 0.0327, 0.8173, 0.186]], "relaxed_in": "r²SCAN", "starting_structure": "a measured one from the Crystallography Open Database"}, "values": {"infrared_active_lines": 31, "strongest_line_cm-1": 1272, "its_intensity_km_per_mol": 5575, "total_intensity_km_per_mol": 17676, "highest_polar_longitudinal_frequency_cm-1": 1467, "lines": [{"frequency_cm-1": 77, "symmetry": "A2 (∥ c)", "relative_intensity": 1, "raman_active": false, "kinetic_energy": "Tm 45%, O 44%"}, {"frequency_cm-1": 104, "symmetry": "E (⊥ c)", "relative_intensity": 3, "raman_active": true, "kinetic_energy": "Tm 56%, O 28%"}, {"frequency_cm-1": 220, "symmetry": "A2 (∥ c)", "relative_intensity": 0, "raman_active": false, "kinetic_energy": "O 83%", "motion": "turns BO₃ groups"}, {"frequency_cm-1": 233, "symmetry": "E (⊥ c)", "relative_intensity": 0, "raman_active": true, "kinetic_energy": "O 74%", "motion": "shifts BO₃ groups"}, {"frequency_cm-1": 233, "symmetry": "A2 (∥ c)", "relative_intensity": 0, "raman_active": false, "kinetic_energy": "O 77%, Tm 16%", "motion": "turns BO₃ groups"}, {"frequency_cm-1": 261, "symmetry": "E (⊥ c)", "relative_intensity": 0, "raman_active": true, "kinetic_energy": "O 74%, Al 17%"}, {"frequency_cm-1": 266, "symmetry": "A1", "relative_intensity": null, "raman_active": true, "kinetic_energy": "O 58%, Al 27%", "motion": "shifts BO₃ groups"}, {"frequency_cm-1": 294, "symmetry": "A2 (∥ c)", "relative_intensity": 4, "raman_active": false, "kinetic_energy": "O 58%, Al 27%"}, {"frequency_cm-1": 306, "symmetry": "E (⊥ c)", "relative_intensity": 0, "raman_active": true, "kinetic_energy": "O 64%, Al 24%"}, {"frequency_cm-1": 326, "symmetry": "A2 (∥ c)", "relative_intensity": 1, "raman_active": false, "kinetic_energy": "O 65%, Al 29%"}, {"frequency_cm-1": 342, "symmetry": "E (⊥ c)", "relative_intensity": 7, "raman_active": true, "kinetic_energy": "O 88%", "motion": "turns BO₃ groups"}, {"frequency_cm-1": 376, "symmetry": "E (⊥ c)", "relative_intensity": 10, "raman_active": true, "kinetic_energy": "O 78%, Al 18%", "motion": "turns BO₃ groups"}, {"frequency_cm-1": 383, "symmetry": "A2 (∥ c)", "relative_intensity": 11, "raman_active": false, "kinetic_energy": "O 48%, Al 40%"}, {"frequency_cm-1": 396, "symmetry": "E (⊥ c)", "relative_intensity": 0, "raman_active": true, "kinetic_energy": "O 56%, Al 31%"}, {"frequency_cm-1": 398, "symmetry": "A1", "relative_intensity": null, "raman_active": true, "kinetic_energy": "O 65%, Al 34%"}, {"frequency_cm-1": 424, "symmetry": "E (⊥ c)", "relative_intensity": 2, "raman_active": true, "kinetic_energy": "O 78%"}, {"frequency_cm-1": 465, "symmetry": "A2 (∥ c)", "relative_intensity": 5, "raman_active": false, "kinetic_energy": "O 56%, Al 26%, B 18%", "motion": "stretches Al–O"}, {"frequency_cm-1": 489, "symmetry": "E (⊥ c)", "relative_intensity": 0, "raman_active": true, "kinetic_energy": "O 49%, Al 38%", "motion": "stretches Al–O"}, {"frequency_cm-1": 498, "symmetry": "A2 (∥ c)", "relative_intensity": 3, "raman_active": false, "kinetic_energy": "O 55%, Al 30%, B 16%", "motion": "stretches Al–O"}, {"frequency_cm-1": 499, "symmetry": "E (⊥ c)", "relative_intensity": 64, "raman_active": true, "kinetic_energy": "Al 53%, O 45%", "motion": "stretches Al–O"}, {"frequency_cm-1": 534, "symmetry": "E (⊥ c)", "relative_intensity": 0, "raman_active": true, "kinetic_energy": "O 59%, Al 38%", "motion": "stretches Al–O"}, {"frequency_cm-1": 559, "symmetry": "A1", "relative_intensity": null, "raman_active": true, "kinetic_energy": "O 64%, Al 32%", "motion": "stretches Al–O"}, {"frequency_cm-1": 613, "symmetry": "E (⊥ c)", "relative_intensity": 1, "raman_active": true, "kinetic_energy": "O 79%", "motion": "bends BO₃ groups"}, {"frequency_cm-1": 666, "symmetry": "A2 (∥ c)", "relative_intensity": 1, "raman_active": false, "kinetic_energy": "O 78%, B 17%", "motion": "bends BO₃ groups"}, {"frequency_cm-1": 674, "symmetry": "A1", "relative_intensity": null, "raman_active": true, "kinetic_energy": "O 87%", "motion": "bends BO₃ groups"}, {"frequency_cm-1": 677, "symmetry": "A2 (∥ c)", "relative_intensity": 27, "raman_active": false, "kinetic_energy": "B 64%, O 34%", "motion": "bends BO₃ groups"}, {"frequency_cm-1": 680, "symmetry": "E (⊥ c)", "relative_intensity": 0, "raman_active": true, "kinetic_energy": "O 78%, B 19%", "motion": "bends BO₃ groups"}, {"frequency_cm-1": 711, "symmetry": "E (⊥ c)", "relative_intensity": 2, "raman_active": true, "kinetic_energy": "O 78%, B 19%", "motion": "bends BO₃ groups"}, {"frequency_cm-1": 757, "symmetry": "E (⊥ c)", "relative_intensity": 4, "raman_active": true, "kinetic_energy": "O 50%, B 47%", "motion": "bends BO₃ groups"}, {"frequency_cm-1": 769, "symmetry": "A2 (∥ c)", "relative_intensity": 6, "raman_active": false, "kinetic_energy": "B 65%, O 34%", "motion": "bends BO₃ groups"}, {"frequency_cm-1": 978, "symmetry": "A1", "relative_intensity": null, "raman_active": true, "kinetic_energy": "O 100%", "motion": "stretches B–O symmetrically"}, {"frequency_cm-1": 997, "symmetry": "E (⊥ c)", "relative_intensity": 1, "raman_active": true, "kinetic_energy": "O 99%", "motion": "stretches B–O symmetrically"}, {"frequency_cm-1": 1023, "symmetry": "A1", "relative_intensity": null, "raman_active": true, "kinetic_energy": "O 97%", "motion": "stretches B–O symmetrically"}, {"frequency_cm-1": 1272, "symmetry": "E (⊥ c)", "relative_intensity": 100, "raman_active": true, "kinetic_energy": "B 74%, O 25%", "motion": "stretches B–O antisymmetrically"}, {"frequency_cm-1": 1306, "symmetry": "E (⊥ c)", "relative_intensity": 18, "raman_active": true, "kinetic_energy": "B 68%, O 31%", "motion": "stretches B–O antisymmetrically"}, {"frequency_cm-1": 1319, "symmetry": "A1", "relative_intensity": null, "raman_active": true, "kinetic_energy": "B 70%, O 29%", "motion": "stretches B–O antisymmetrically"}, {"frequency_cm-1": 1328, "symmetry": "A2 (∥ c)", "relative_intensity": 0, "raman_active": false, "kinetic_energy": "B 72%, O 28%", "motion": "stretches B–O antisymmetrically"}, {"frequency_cm-1": 1345, "symmetry": "E (⊥ c)", "relative_intensity": 41, "raman_active": true, "kinetic_energy": "B 71%, O 28%", "motion": "stretches B–O antisymmetrically"}]}, "ground_state": {"method": "r²SCAN", "program": "our DFT code", "energy_above_hull_meV_per_atom": 0, "magnetic_order_without_4f_moments": "none"}, "notes_on_the_results": {"notes": ["The Born charges, as means over directions and each element's atoms, are 3.74 for Tm, 3.20 for Al, 2.23 for B and −1.85 for O. A line's dipole needn't follow from the mean Born charges, since their principal values run from 1.13 to 2.93 for B and from −2.57 to −1.21 for O."]}, "run_times": {"this_property": ["Our DFT code, r²SCAN DFPT Γ-point phonons, permittivity and Born charges with their ground state (20 atoms, 4×4×4 k-mesh): 4.9 min on 16 vCPUs (Intel Xeon)."]}}